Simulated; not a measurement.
{"formula": "Mg2HfTiN4", "space_group": "P2/m", "property": "lattice thermal conductivity", "of": {"temperature_K": 300}, "method": {"name": "harmonic phonons by finite displacements in r²SCAN", "program": "Our DFT code for the forces and phonopy 4.13 for the interpolation, with our own scripts for the force constants and sums", "known_error": "In our tests of r²SCAN, 11 of 136 crystals with a measured structure had an imaginary mode, and in 7 crystals whose lowest mode was at 20i to 73i cm⁻¹, VASP's lay within 9 cm⁻¹ of it."}, "notes": ["The values leave out spin–orbit coupling."], "caution": "Some of these results are doubtful; see the notes after them.", "values": {"conductivity_W_per_m_K": null}, "structure": {"cell": {"a": 5.363, "b": 3.103, "c": 5.36, "beta": 109.45}, "sites": [["Mg", "1a", 0, 0, 0], ["Mg", "1e", 0.5, 0.5, 0], ["Hf", "1f", 0, 0.5, 0.5], ["Ti", "1g", 0.5, 0, 0.5], ["N", "2m", 0.2532, 0, 0.7356], ["N", "2n", 0.2639, 0.5, 0.2685]], "relaxed_in": "r²SCAN", "starting_structure": "a calculated one from the Alexandria database"}, "ground_state": {"method": "r²SCAN", "program": "our DFT code", "energy_above_hull_meV_per_atom": 30, "magnetic_order": "none"}, "notes_on_the_results": {"notes": ["No conductivity was calculated, since the Boltzmann equation needs every phonon to be real.", "There are imaginary modes at 8 of the 12 wavevectors that were calculated. The lowest calculated mode is 181i cm⁻¹ at Γ. It has 64% of its kinetic energy on Ti and 31% on N, and moves the atoms mostly along b. Ti moves furthest. So the crystal would distort at 0 K, unless zero-point motion prevents it. Heat can make such a structure stable, which harmonic phonons can't show.", "The remaining notes are on the crystal's structure and ground state.", "At its size, the gap in r²SCAN is typically 20 to 40% too narrow, by our tests, and can be under half the real one."]}, "run_times": {"this_property": ["Our DFT code, r²SCAN single point (8 atoms, 640 k-points): 21 s on 4 vCPUs (AMD EPYC).", "Our DFT code, r²SCAN single point, 102 runs: from 10 s (8 atoms, 640 k-points) to 57 s (32 atoms, 160 k-points) on 16 vCPUs (AMD EPYC), summing to 48 min.", "Our DFT code, r²SCAN DFPT permittivity and Born charges with their ground state (8 atoms, 250 k-points, further k-points of its own for the field's response): 58 s on 16 vCPUs (Intel Xeon).", "phonopy, phonon spectrum and thermal properties from given force constants (8 atoms): 3 s on 4 vCPUs (AMD EPYC).", "phonopy, phonon density of states from given force constants (8 atoms): 2 s on 4 vCPUs (AMD EPYC).", "Together these used 13 vCPU-hours."]}}